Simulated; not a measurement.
{"formula": "Y4RuZn", "space_group": "C2/c", "property": "Mössbauer parameters", "of": {"nucleus": "99Ru"}, "method": {"name": "r²SCAN", "program": "dft", "known_error": "In our tests its isomer shifts missed 11 measured ones by 0.06 mm/s on average, of a range of 1.9."}, "notes": ["The parameters are for atoms at rest. Velocities are for the γ ray of 89.4 keV. The coupling is eQVzz, for the excited level's tabulated quadrupole moment Q of +231 mb (Stone, IAEA, INDC(NDS)-0833, 2021).", "The hyperfine field rests on the calculated magnetic order, leaves out its orbital and dipolar parts, which can be as large, and isn't given as a value. In our tests on two oxides, with parallel spins, it was 0.9 and 2.9 times the measured one.", "The isomer shift is against Ru metal, from the density at the nucleus by a straight line that is fitted to the measured shifts of 11 sites. Four of those are complex ions, which we calculated in salts of our own choice. We haven't compared this nucleus's calculated couplings with measured ones.", "The gradients are those of the magnetic state, whose order, uneven filling of the orbitals or slight distortion can give a site a gradient or an asymmetry that the structure's symmetry forbids."], "caution": "The crystal's structure or ground state is in some doubt; see the notes after the results.", "structure": {"cell": {"a": 8.382, "b": 12.359, "c": 6.287, "beta": 104.43}, "sites": [["Y", "8f", 0.1041, 0.1697, 0.0351], ["Y", "8f", 0.2042, 0.419, 0.4191], ["Ru", "4e", 0, 0.0027, 0.25], ["Zn", "4e", 0, 0.6303, 0.25]], "relaxed_in": "r²SCAN", "starting_structure": "a calculated one from the Alexandria database"}, "values": {"sites": {"Ru": {"isomer_shift_mm_per_s": 0.19, "quadrupole_coupling_mm_per_s": 1.02, "Vzz_1e21_V_per_m2": 13.2, "asymmetry": 0.36, "Vzz_axis": "along b", "contact_hyperfine_field_T": null}}}, "ground_state": {"method": "r²SCAN", "program": "dft", "energy_above_hull_meV_per_atom": 38, "magnetic_order": "ferromagnetic", "kind_of_order_is_decided_in_this_method": false}, "notes_on_the_results": {"notes": ["At Ru the calculation gives a contact hyperfine field of −0.8 T, counted as positive along the crystal's net spin moment.", "By Löwdin's projections, Ru's d orbitals hold 7.55 electrons, and dxy + dx²−y² − (dxz + dyz)/2 − dz² is −0.06, with z along the axis of Vzz. These counts move charge from anions to cations, so they compare only between sites with like neighbours, and to about 0.03 electron. A positive imbalance makes Vzz more positive, but uneven p orbitals, which aren't counted, often outweigh it.", "The remaining notes are on the crystal's structure and ground state.", "The magnetic order is undecided, since a rougher run with opposed spins, which are slight within the atomic spheres, ended near or below parallel spins and wasn't followed up. DFT often gives a metal weak moments that the real one lacks, so this one's may not be real."]}, "run_times": {"this_property": ["r²SCAN single point with electric field gradients, 2 runs (12 atoms, spin-polarised): 58 s (288 k-points) and 79 s (640 k-points) on 16 vCPUs (AMD EPYC).", "r²SCAN single point (12 atoms, 288 k-points, spin-polarised): 3.1 min on 16 vCPUs (Intel Xeon).", "Together these used 87 vCPU-minutes."]}}